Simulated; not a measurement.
{"formula": "MgGa2S4", "space_group": "I-4", "property": "Raman spectrum", "method": {"name": "harmonic modes at Γ, from force constants, Born charges and Raman tensors by perturbation theory in r²SCAN, with Placzek's formula for a powder's areas at 532 nm and 300 K, off resonance", "program": "The DFT code, with our own scripts for the modes, their symmetries and their areas", "known_error": "In our tests on 40 insulators, half of 110 measured Raman lines were met within 1.4%, and nine in ten within 7%; the line of largest area was the one that is measured strongest in 8 of 10 crystals (whose spectra we took from memory), and no efficiency was set against a measured one."}, "notes": ["Strongest means of largest area. Widths aren't calculated, and a narrow line may stand taller.", "Only a few kinds of bond are examined in naming a mode's motion, so it may also stretch others.", "Stability away from Γ wasn't calculated.", "The remaining notes are on the crystal's structure and ground state.", "The gap in r²SCAN is typically 20 to 30% too narrow, by our tests."], "structure": {"cell": {"a": 5.519, "c": 10.216}, "sites": [["Mg", "2a", 0, 0, 0], ["Ga", "2b", 0, 0, 0.5], ["Ga", "2c", 0, 0.5, 0.25], ["S", "8g", 0.2345, 0.239, 0.3682]], "relaxed_in": "r²SCAN", "starting_structure": "a calculated one from the Alexandria database"}, "values": {"lines_allowed_by_symmetry": 13, "strongest_line_cm-1": 213, "strongest_line_percent_of_area": 59, "strongest_line_efficiency_1e-9_per_cm_per_sr": 780, "total_efficiency_1e-9_per_cm_per_sr": 1300, "lines": [{"frequency_cm-1": 118, "symmetry": "E", "area_percent_of_strongest": 9, "kinetic_energy_and_motion": "S 50%, Ga 39%"}, {"frequency_cm-1": 138, "symmetry": "B", "area_percent_of_strongest": 4, "kinetic_energy_and_motion": "Ga 39%, Mg 36%, S 26%"}, {"frequency_cm-1": 149, "symmetry": "E", "area_percent_of_strongest": 16, "kinetic_energy_and_motion": "Ga 45%, S 41%"}, {"frequency_cm-1": 166, "symmetry": "B", "area_percent_of_strongest": 3, "kinetic_energy_and_motion": "Ga 56%, S 44%"}, {"frequency_cm-1": 213, "symmetry": "A", "area_percent_of_strongest": 100, "kinetic_energy_and_motion": "S 100%"}, {"frequency_cm-1": 302, "symmetry": "E", "area_percent_of_strongest": 2, "kinetic_energy_and_motion": "Mg 35%, Ga 34%, S 31%"}, {"frequency_cm-1": 305, "symmetry": "A", "area_percent_of_strongest": 24, "kinetic_energy_and_motion": "S 100%"}, {"frequency_cm-1": 306, "symmetry": "B", "area_percent_of_strongest": "<1", "kinetic_energy_and_motion": "Ga 36%, S 35%, Mg 29%"}, {"frequency_cm-1": 338, "symmetry": "E", "area_percent_of_strongest": 3, "kinetic_energy_and_motion": "S 57%, Mg 23%, Ga 19%; stretches Ga–S"}, {"frequency_cm-1": 340, "symmetry": "B", "area_percent_of_strongest": 3, "kinetic_energy_and_motion": "S 74%, Ga 16%; stretches Ga–S"}, {"frequency_cm-1": 356, "symmetry": "A", "area_percent_of_strongest": "<1", "kinetic_energy_and_motion": "S 100%; stretches Ga–S"}, {"frequency_cm-1": 360, "symmetry": "E", "area_percent_of_strongest": 2, "kinetic_energy_and_motion": "S 77%; stretches Ga–S"}, {"frequency_cm-1": 368, "symmetry": "B", "area_percent_of_strongest": 4, "kinetic_energy_and_motion": "S 76%, Mg 18%; stretches Ga–S"}], "optical_modes_by_where_symmetry_allows_them": {"Raman": "3A", "Raman and infrared": "5B + 5E"}, "mean_electronic_permittivity": 4.83}, "ground_state": {"method": "r²SCAN", "program": "dft", "energy_above_hull_meV_per_atom": 6, "magnetic_order": "none"}, "notes_on_the_results": {"notes": ["In the vibration at 213 cm⁻¹, with the largest move of an atom taken as 0.1 Å, the first-order changes of length include +0.02 to +0.03 Å for Ga–S (2.28 to 2.29 Å long) and +0.05 Å for Mg–S (2.46 Å long).", "For the three strongest lines, the sites with at least 15% of the kinetic energy are: S (100%) in the A line at 213 cm⁻¹; S (100%) in the A line at 305 cm⁻¹; S (41%), Ga1 (24%) and Ga2 (22%) in the E line at 149 cm⁻¹. An element's sites are numbered in the structure's order.", "Polar modes are given at their transverse frequencies, with only the Raman area that is scattered within about 15 cm⁻¹ of those. Their longitudinal and oblique waves scatter at other frequencies, up to 410 cm⁻¹, and are left out of the lines, the total and the shares.", "The remaining notes are on the crystal's structure and ground state.", "The crystal lies 6 meV per atom above another structure of this formula, one from the Materials Project in space group C2/c."]}, "run_times": {"this_property": ["r²SCAN DFPT Γ-point phonons, permittivity and Born charges with their ground state (7 atoms, 4×4×4 k-mesh, further k-points of its own for the field's response): 22 s on 16 vCPUs (Intel Xeon).", "r²SCAN DFPT Raman tensors and χ⁽²⁾ with their ground state (7 atoms, 3×3×3 k-mesh, 5×5×5 k-mesh for the density and further k-points of its own for the field's response): 96 s on 16 vCPUs (Intel Xeon).", "Together these used 31 vCPU-minutes."]}}